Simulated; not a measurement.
{"film": "amorphous GeS₂", "guest": "La", "charge": "0", "method": "Plane-wave PAW DFT in our DFT code, at Γ, in fixed periodic cells with one added atom of the guest. Many starts were proposed by a learned potential, and r²SCAN found every structure here, with a cutoff of 330 eV, coarse grids and a held total spin. Energies are single points at those structures, with a free spin and the program's search for lower electronic states, in r²SCAN, r²SCAN+rVV10 and PBEsol at 570 eV, and in HSE06 and DD-PBE0 at 510 eV. (The cutoffs are smooth, and the program's warnings quote their upper ends, 10% higher.) Another method may prefer another site, spin or path than r²SCAN's. DD-PBE0 is PBE0 with 1/ε∞ of exact exchange, here 0.23. A full shell with a wide gap was tested for a magnetic state only in r²SCAN. There is no spin–orbit coupling, and no thermal or zero-point term. A cell's highest filled and lowest empty Kohn–Sham levels are given where they lie at the guest, shifted for its images, which can put them outside the gap.", "cells": "The film is modelled by 6 periodic cells, with no surface, which were chosen from 10 for a low energy and a wide gap. First a learned NEP potential quenched them from the melt at a median rate of about 0.5 K/ps under 0.3 GPa, and the learned PET-MAD-S 1.6 annealed those. r²SCAN, in an earlier build of our DFT code, then aged each by keeping whichever of over 100 local disturbances lowered it, and r²SCAN+rVV10 relaxed it to zero stress. This record uses 2 of them. ", "check_against_measurements": "This film and charge haven't been checked. In the method's main check, which it missed, singly charged ions' barriers in SiO₂ and As₂Se₃ were about a quarter too low. Six looser comparisons were from 56% too low to 31% too high, and four disputed or doubtful measurements were missed by factors of 2 to 9.", "known_errors": "Cells' barriers scatter by a median 21% of their mean. A missed chain leaves a barrier too high, and a missed site too low. Searched twice as hard from another seed, 11 barriers under 2.8 eV moved by a mean of 7% (37% at worst). Higher ones are usually too high: 11 moved by a mean of 12% (39% at worst), mostly downwards. The RPA, at r²SCAN's structures, differed from 113 full shells' barriers by a mean of 4%, and VASP's r²SCAN from 14 barriers by 1%. In cells four times as large, 9 barriers at charge +1 moved by a mean of 1.4%, and 3 other saddles weren't found again. Real films have rarer and deeper traps, and other defects, than a few small cells do.", "film_alone": {"atoms_in_a_cell": {"Ge": 34, "S": 68}, "density_g_per_cm3": 2.77, "r²SCAN_permittivity_at_Γ_as_a_median_of_three_cells": {"static": 6.29, "optical": 4.33}, "flaws_summed_over_these_cells": {"Ge with 2 bonds": 3, "Ge with 3 bonds": 2}}, "definitions": "A cell's barrier is the highest top on the lowest chain of hops found that takes the guest from its lowest site to a site at least 10 Å away, and counts from the lowest site. The search, in r²SCAN, pulled the guest from the low sites in many directions, ran elastic bands between some of them, converged the saddles that mattered, and relaxed to both sides of each. The other methods were run only at the first site and r²SCAN's one or two highest tops, so they can miss their own highest. It's that atom's own barrier, with no field and no other defect. The charge is the whole cell's, and the barrier has no correction for its images. The film's strain energy is that of its atoms as they stand, with the guest taken away, over the untouched film. Its lasting change compares the last site with the first, each emptied and relaxed. Two of the film's atoms count as bonded up to 0.33 Å over their covalent radii's sum, unless both are Si, Ge, B or P and they share two or more N, O or C neighbours. A bond is listed as broken or made only if their distance also changes by over 0.5 Å, and a metal's contacts with metals, Si or Ge aren't listed.", "methods_spread_percent_of_r²SCAN's": 7, "methods_agree_on_the_cells'_order": true, "by_cell": {"cell 1": {"search": "12 paths that a learned potential proposed, 373 pulls (44 of them drawing together atoms of the film that had lost a bond) and 6 bands met 257 sites and 63 converged saddles, in 21,487 force calls, of which the last 3,953 gained little or nothing.", "r²SCAN": {"lowest_site": {"film's_bonds_changed": {"broken": {"Ge–S": 4, "S–S": 2}, "made": {"Ge–S": 7}}, "neighbours_Å": "S 2.76, S 2.94, S 2.97, S 3.06, S 3.13, S 3.23, S 3.26, S 3.33, Ge 3.38", "guest's_Bader_charge_e": 1.94, "cell's_moment_μB": 1.0, "film's_strain_energy_eV": 3.96, "atoms_within_3.6_Å_of_the_guest_xyz": "S 2.22 -0.22 -1.64; S 0.11 2.75 -1.04; S 0.66 -2.87 -0.42; S -2.66 -1.49 -0.21; S 2.21 1.59 1.55; S -0.95 2.08 2.28; S -1.50 0.28 -2.88; S -1.06 -1.99 2.45; Ge 0.73 3.11 1.11; Ge -1.29 -3.15 0.50; Ge 1.98 1.86 -2.16"}, "highest_top": {"distance_from_the_lowest_site_Å": 7.7, "film's_bonds_changed_since_then": {"broken": {"Ge–S": 2}, "made": {"Ge–S": 2}}, "neighbours_Å": "S 2.68, S 2.90, S 3.02, S 3.09, S 3.28, S 3.47", "guest's_Bader_charge_e": 2.0, "cell's_moment_μB": 1.0, "film's_strain_energy_eV": 4.24, "atoms_within_3.6_Å_of_the_guest_xyz": "S 2.42 0.92 -0.70; S 0.06 2.44 1.57; S 1.13 -2.34 -1.53; S -2.51 -1.74 -0.47; S 1.79 -0.65 2.67; Ge 2.21 2.49 0.77; S -2.04 2.02 -1.96"}, "hops": [{"top_eV": 1.67, "neighbours_at_the_top_Å": "S 2.85, S 2.89, S 2.94, S 2.98, S 3.04, S 3.17, S 3.40", "next_site_eV": 1.17, "neighbours_there_Å": "S 2.86, S 2.87, S 2.98, S 3.01, S 3.12, S 3.33, S 3.35, Ge 3.39", "guest_moves_Å": 2.5, "film's_largest_move_Å": 2.5}, {"top_eV": 1.66, "neighbours_at_the_top_Å": "S 2.72, S 2.76, S 2.92, S 2.96, S 3.36", "next_site_eV": 0.97, "neighbours_there_Å": "S 2.79, S 2.89, S 3.00, S 3.02, S 3.03, S 3.07, S 3.12, Ge 3.31", "guest_moves_Å": 2.5, "film's_largest_move_Å": 2.0, "lesser_sites_passed": 1}, {"top_eV": 1.38, "neighbours_at_the_top_Å": "S 2.76, S 2.96, S 2.96, S 2.98, S 3.01, S 3.02", "next_site_eV": 0.05, "neighbours_there_Å": "S 2.78, S 2.80, S 2.99, S 3.11, S 3.11, S 3.14, S 3.16", "guest_moves_Å": 1.4, "film's_largest_move_Å": 1.9, "lesser_sites_passed": 1}, {"top_eV": 1.89, "neighbours_at_the_top_Å": "S 2.68, S 2.90, S 3.02, S 3.09, S 3.28, S 3.47", "next_site_eV": 1.08, "neighbours_there_Å": "S 2.71, S 2.80, S 3.04, S 3.11, S 3.21, S 3.36, S 3.38", "guest_moves_Å": 6.3, "film's_largest_move_Å": 1.2, "lesser_sites_passed": 3}], "film's_bonds_changed_at_the_end": {"broken": {"Ge–S": 4}, "made": {"Ge–S": 3}}, "lasting_change_in_the_film_eV": -0.3}}, "cell 2": {"search": "186 pulls and 6 bands met 130 sites and 19 converged saddles, in 9,011 force calls, of which the last 3,773 gained little or nothing.", "r²SCAN": {"lowest_site": {"film's_bonds_changed": {"broken": {"S–S": 1}}, "neighbours_Å": "S 2.81, S 2.90, S 2.97, S 3.01, S 3.03, S 3.10, S 3.40", "guest's_Bader_charge_e": 1.96, "cell's_moment_μB": 1.0, "highest_filled_level": {"share_on_the_guest": 0.01}, "film's_strain_energy_eV": 3.51}, "highest_top": {"distance_from_the_lowest_site_Å": 7.3, "film's_bonds_changed_since_then": "none", "neighbours_Å": "S 2.78, S 3.13, S 3.18, S 3.31, S 3.37, Ge 3.39, S 3.67", "guest's_Bader_charge_e": 1.99, "cell's_moment_μB": 1.0, "guest's_Hirshfeld_moment_μB": 0.01, "lowest_empty_level": {"share_on_the_guest": 0.73}, "film's_strain_energy_eV": 3.07, "atoms_within_3.6_Å_of_the_guest_xyz": "S -2.05 0.71 -1.74; S -0.11 2.84 1.31; S -0.27 0.18 3.16; S 2.65 -1.29 1.51; S 2.90 1.69 0.28; Ge 0.86 0.24 -3.27"}, "hops": [{"top_eV": 0.74, "neighbours_at_the_top_Å": "S 2.74, S 2.76, S 2.91, S 3.09, S 3.11, S 3.17", "next_site_eV": 0.57, "neighbours_there_Å": "S 2.77, S 2.87, S 2.92, S 3.03, S 3.05, S 3.24, S 3.43", "guest_moves_Å": 2.7, "film's_largest_move_Å": 0.9, "lesser_sites_passed": 1}, {"top_eV": 2.1, "neighbours_at_the_top_Å": "S 2.70, S 2.94, S 2.97, S 3.02, S 3.13, Ge 3.36, S 3.38", "next_site_eV": 1.6, "neighbours_there_Å": "S 2.78, Ge 2.96, S 3.01, S 3.04, S 3.05, S 3.07, S 3.28", "guest_moves_Å": 4.2, "film's_largest_move_Å": 0.8}, {"neighbours_at_the_top_Å": "S 2.78, S 3.13, S 3.18, S 3.31, S 3.37, Ge 3.39, S 3.67", "next_site_eV": 1.87, "neighbours_there_Å": "S 2.73, S 2.76, S 2.97, S 2.98, S 3.13", "guest_moves_Å": 3.8, "film's_largest_move_Å": 1.9, "lesser_sites_passed": 2}, {"top_eV": 2.03, "neighbours_at_the_top_Å": "S 2.77, S 2.79, S 2.94, S 3.03, S 3.42", "next_site_eV": 1.79, "neighbours_there_Å": "S 2.79, S 2.93, S 3.00, S 3.01, S 3.10, S 3.17, S 3.38", "guest_moves_Å": 2.7, "film's_largest_move_Å": 0.8}], "film's_bonds_changed_at_the_end": "none", "lasting_change_in_the_film_eV": 0.0}}}, "doubts": ["Some of these results are doubtful; see the notes after them."], "notes_on_the_results": {"doubts": ["At the lowest site in cell 1, in r²SCAN, r²SCAN+rVV10, PBEsol, HSE06 and DD-PBE0, much of the spin lies in the film, away from the guest.", "At the highest top in cell 1, in PBEsol, a hole lies in the film, or in a new bond between its anions.", "At the highest top in cell 1, in r²SCAN, r²SCAN+rVV10, HSE06 and DD-PBE0, much of the spin lies in the film, away from the guest.", "At the lowest site in cell 1, the guest binds to or undoes a flaw of the cell's own (Ge with 2 bonds), which may hold some of the charge, and may be rarer in a real film.", "At the lowest site in cell 2, in r²SCAN, r²SCAN+rVV10 and PBEsol, a hole lies in the film, or in a new bond between its anions.", "At the lowest site in cell 2, in HSE06 and DD-PBE0, much of the spin lies in the film, away from the guest.", "At the highest top in cell 2, in r²SCAN, r²SCAN+rVV10, PBEsol, HSE06 and DD-PBE0, much of the spin lies in the film, away from the guest.", "In cell 2 the guest leaves the film damaged, so a lower way probably exists, which may be a collective one."]}, "run_times": ["further relaxations at one charge, in r²SCAN at the searches' cutoff, in our DFT code, 2 runs (103 atoms): 194 to 211 s each on one H100.", "a stretch of the search for hops, in r²SCAN at the searches' cutoff, in our DFT code, 3 runs (103 atoms): 743 to 3,546 s each on one H100.", "searches for saddles and their ends with a learned potential, and not DFT, 2 runs (103 atoms): 516 to 721 s each on one shared H100.", "saddles from proposed paths, in r²SCAN at the searches' cutoff, in our DFT code (103 atoms): 662 s on one H100.", "single points in r²SCAN, with the search for lower states, in our DFT code, 8 runs (102 to 103 atoms): 284 to 3,820 s each on 8 vCPUs (AMD EPYC 9755).", "single points in r²SCAN, then r²SCAN+rVV10, then PBEsol, with the search for lower states, in our DFT code, 5 runs (103 atoms): 504 to 650 s each on 8 vCPUs (AMD EPYC 9755).", "single points in HSE06, then DD-PBE0, with the search for lower states, in our DFT code, 5 runs (103 atoms): 35 to 50 s each on one H100.", "relaxations of the film with the guest taken out, in r²SCAN at the searches' cutoff, in our DFT code, 2 runs (102 atoms): 857 to 1,007 s each on 4 vCPUs (AMD EPYC 9755)."]}